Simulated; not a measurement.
{"title": "H• breaking the last Si–Si back bond of (*Si)SiCl₃, on Si₀.₅Ge₀.₅(100)-(2×1), with one Cl on each dimer atom (after 2 Cl₂)", "sort": "a radical's attack on the last back bond", "process": "chemical etching, by neutral molecules or atoms in a vacuum, with no ions, light or solvent", "equation": "(*Si)SiCl₃ + H(g) → *Si• + SiHCl₃(g)", "notation": "A star marks an atom that is bound to the rest of the solid, a dot a dangling bond, and (g) one molecule or atom in the gas.", "surface": "Si₀.₅Ge₀.₅(100)-(2×1), with one Cl on each dimer atom. The surface had already been through (*Ge)(*GeCl)(*Si)SiCl + Cl₂(g) → (*Ge)(*Si)SiCl₂ + *GeCl₂. Then came (*Ge)(*Si)SiCl₂ + Cl₂(g) → (*Si)SiCl₃ + *GeCl. Each earlier step gave the lowest such product that a search found, whatever its barrier.", "molecules": ["H, hydrogen atom"], "series": [{"series": "A radical breaks one of a surface atom's bonds (the surface: Si₀.₅Ge₀.₅(100)-(2×1), with one Cl on each dimer atom; the site: 1; the bond: to *Si (a back bond); the atom's end groups: Cl₃; the atom's bonds to the solid: 1; the atom that the radical attacks: the reacting one; the earlier steps: 2 × Cl₂)", "what_changes": "the etchant", "here": "H"}, {"series": "A radical breaks one of a surface atom's bonds (the etchant: H; the atom's end groups: Cl₃; the atom's bonds to the solid: 1; the atom that the radical attacks: the reacting one; the earlier steps: 2 × Cl₂; the kind of bond: one to the solid)", "what_changes": "the surface and its site", "here": "Si₀.₅Ge₀.₅(100)-(2×1), with one Cl on each dimer atom; site 1; (*Si)SiCl₃; bond to *Si (a back bond)"}, {"series": "A radical breaks one of a surface atom's bonds (the etchant: H; the surface: Si₀.₅Ge₀.₅(100)-(2×1), with one Cl on each dimer atom; the site: 1; the atom's end groups at first: Cl; the atom that the radical attacks: the reacting one; the kind of bond: one to the solid; the earlier steps' gas: Cl₂)", "what_changes": "the number of earlier steps on that atom, and where an atom has unlike bonds the one that breaks", "here": "2, (*Si)SiCl₃, bond to *Si (a back bond)"}, {"series": "A radical breaks one of a surface atom's bonds (the etchant: H; the surface: Si₀.₅Ge₀.₅(100)-(2×1), with one X on each dimer atom; the site: atom 49, (*Si)SiX₃; the bond: to *Si (a back bond); the atom's end groups: X₃; the atom's bonds to the solid: 1; the atom that the radical attacks: the reacting one; the earlier steps: 2 × X₂)", "what_changes": "the halogen X", "here": "Cl"}], "method": {"slab": "The slab was cut from the bulk crystal, with 7 atomic layers and an H-capped back. The lowest 2 layers and their H are held. For this record DFT relaxed all but the 32 held atoms of the slab's 84 (Ge₂₈Si₂₈H₁₆Cl₁₂), in a periodic cell of 11.07 by 11.07 Å at 90° (1.22 nm²) that is 27.5 Å high.", "dft": "Plane-wave PAW DFT, with a cutoff of 510 eV (around which the plane waves fade out), a 2×2 mesh of k-points shifted from Γ by 0.5 and 0.5 of a step, Gaussian smearing of 0.01 eV and a dipole correction. Each gas is one molecule in a box, at the same cutoff. Structures were converged on r²SCAN+rVV10's own forces, to 0.03 eV/Å unless a doubt says otherwise, by our optimiser, in which a learned potential only chooses the next point. Each energy is then a single point with a search for lower electronic states, magnetic ones included. The values in HSE06-D3(BJ), rev-vdW-DF2 and RPBE are such single points on r²SCAN+rVV10's structures, and not those methods' own minima or saddles. RPBE has no dispersion term, so can put a state that dispersion binds, as it does a large adsorbed molecule, far too high.", "search": "Paths were searched with the potential PET-MAD (PET-MAD-S 1.6, learned from r²SCAN without spin), with D3(BJ) added. From 1 choice of reacting atoms it relaxed 80 poses with the bonds half made, tried to climb from 0 of them to saddles, and drove the bonds from 26 other starts, and found 0 paths. 2 of the lowest paths were then tried in DFT. The record gives one that runs downhill from the gas if there is one, and otherwise the lowest, preferring those without side reactions. Each saddle has a negative curvature in DFT, and was followed down on both sides. A lower path, or another reaction altogether, may exist. Any barrier between the gas and the path's start wasn't searched for in DFT. Beside those counts, a second search from 20 new starts, with another learned potential, offered DFT two further paths. The path that is given came from it. Paths that begin after some other reaction were refused. The lowest product was also sought by a second search, from new starts. In a further try DFT led the etchant to the bond along 5 open lines, which PET-MAD had helped to choose. On a line, one of the etchant's atoms was held near points 0.2 Å apart while the rest relaxed roughly, and was then let go. Saddles were sought freely from the humps of any line that ended as asked. Of 5 starts, none gave the step's new bonds with no other change, and 5 took the etchant to another atom or bond.", "clusters": "A value “on a cluster” is the slab's in HSE06-D3(BJ), plus the named method's less HSE06-D3(BJ)'s on H13Cl4Ge3Si5, which is cut from each structure around the reacting atoms, with H on its 12 cut bonds. A gas is its own cluster. Those runs are the DFT code's, all-electron and scalar-relativistic, with the functionals in x2c-TZVPPall with added diffuse functions, and with no counterpoise correction. Whatever the cluster leaves out, such as most of a molecule's binding by dispersion, stays the hybrid's.", "zero_point_terms": "They are harmonic, from the vibrations of 10 atoms at and around the reacting bonds, with all the others held.", "warnings": "The optimiser's points go through the program's interface for dynamics, which can warn of a trajectory's energy whenever the search jumps to an unrelated structure. A real change of electronic state at a given structure shows against its single point, and is then listed as a doubt."}, "known_errors": ["For five abstractions of H from silanes and germane by H or Br atoms in the gas, whose measured activation energies are 0.03 to 0.22 eV, r²SCAN+rVV10 and HSE06-D3(BJ) gave no barrier, and CCSD(T) on r²SCAN+rVV10's paths was 67% too low, so all missed our mark. The highest step of one atom's removal didn't predict the measured activation energies of eight whole etches of Si and SiO₂, and missed our mark. Three of those, all by halogens or their atoms, had a stage for which no path to a stable product was found, and the other five were off by 0.8 eV on average (about 80%).", "In a random 44 steps with a whole barrier, a harder search from another seed moved that by a mean 0.04 eV (3%), and lowered no highest saddle by over 0.05 eV, but in two it found only a barrier 0.3 or 0.5 eV (5 or 48%) higher. Of eight with a partial or stray path, it lowered one by 1.05 eV (75% of those barriers' mean). Of 11 with no barrier, it gave a saddle in one. ", "Energies are electronic ones, extrapolated to no smearing, with no zero-point, thermal or entropy terms and no spin–orbit coupling. They hold for this slab and coverage, and the slab's size wasn't varied for this case.", "A surface that earlier steps prepared may not be in its lowest form. ", "The earlier steps leave the group in a pit, where its neighbours' new atoms can press on it, and its leaving relieves that strain. ", "A radical's barrier depends on the side from which it comes, and even a harder search can miss the best side. "], "doubts": ["Semilocal DFT spreads an unpaired electron too widely, which usually lowers a radical's barriers, and can remove them.", "The alloy is one random arrangement, with each layer half Ge and every dimer Si–Ge, whereas Ge gathers at a real face.", "Some of these results are doubtful; see the notes after them."], "reacting_bonds": {"mechanism_searched": "The radical binds to the reacting Si atom, and the bond parts. An attack on the bond's other atom is another step.", "site_and_mechanism": "directly", "bonds_to_form": ["Si49–H85"], "bonds_to_break": ["Si49–Si42"]}, "outcome": "One saddle was found on the path.", "values": [{"quantity": "barrier, for a part of the step", "definition": "The energy of the saddle less that of the path's start.", "eV": {"r²SCAN+rVV10": 0.33, "HSE06-D3(BJ)": 0.41, "rev-vdW-DF2": 0.29, "RPBE": 0.45, "ωB97M-V on a cluster": 0.51}, "agreement": "The slab's 3 methods with dispersion span 0.12 eV, or 36% of r²SCAN+rVV10's value.", "zero_point_term_to_add_eV": {"r²SCAN+rVV10": 0.04}}, {"quantity": "saddle's energy from the gas, for a part of the step", "definition": "The energy of the saddle less that of the reactants apart. It's negative where the saddle lies below the gas's level.", "eV": {"r²SCAN+rVV10": 0.26, "HSE06-D3(BJ)": 0.39, "rev-vdW-DF2": 0.22, "RPBE": 0.52, "ωB97M-V on a cluster": 0.52}, "agreement": "The slab's 3 methods with dispersion agree on the sign, and span 0.17 eV, or 65% of r²SCAN+rVV10's value. RPBE, without dispersion, has the same sign as r²SCAN+rVV10.", "zero_point_term_to_add_eV": {"r²SCAN+rVV10": 0.06}}, {"quantity": "reverse barrier, for a part of the step", "definition": "The energy of the saddle less that of the path's end.", "eV": {"r²SCAN+rVV10": 4.05, "HSE06-D3(BJ)": 4.03, "rev-vdW-DF2": 3.95, "RPBE": 5.47, "ωB97M-V on a cluster": null}, "agreement": "The slab's 3 methods with dispersion span 0.10 eV, or 2% of r²SCAN+rVV10's value.", "zero_point_term_to_add_eV": {"r²SCAN+rVV10": -0.15}}, {"quantity": "largest rise, for a part of the step", "definition": "Each method's own largest rise from one state to a later one, between the reactants and the products, among the states that it calculated. In r²SCAN+rVV10 it's from the path's start to the saddle.", "eV": {"r²SCAN+rVV10": 0.33, "HSE06-D3(BJ)": 0.41, "rev-vdW-DF2": 0.29, "RPBE": 0.52, "ωB97M-V on a cluster": 0.52}, "agreement": "The slab's 3 methods with dispersion span 0.12 eV, or 36% of r²SCAN+rVV10's value.", "zero_point_term_to_add_eV": {"r²SCAN+rVV10": 0.04}}, {"quantity": "adsorption energy", "definition": "The energy of the path's start less that of the reactants apart. It's negative where the gas binds, before it reacts. Only places near the reacting sites were searched.", "eV": {"r²SCAN+rVV10": -0.07, "HSE06-D3(BJ)": -0.02, "rev-vdW-DF2": -0.07, "RPBE": 0.07, "ωB97M-V on a cluster": 0.01}, "agreement": "The slab's 3 methods with dispersion agree on the sign, and span 0.05 eV. RPBE, without dispersion, has the opposite sign to r²SCAN+rVV10.", "zero_point_term_to_add_eV": {"r²SCAN+rVV10": 0.03}}, {"quantity": "reaction energy", "definition": "The energy of the products apart less that of the reactants apart. It's negative where the step releases energy. The surface after was relaxed from this path's end, and may not be in its lowest form.", "eV": {"r²SCAN+rVV10": -3.49, "HSE06-D3(BJ)": -3.25, "rev-vdW-DF2": -3.44, "RPBE": -5.15, "ωB97M-V on a cluster": null}, "agreement": "The slab's 3 methods with dispersion agree on the sign, and span 0.24 eV, or 7% of r²SCAN+rVV10's value. RPBE, without dispersion, has the same sign as r²SCAN+rVV10.", "zero_point_term_to_add_eV": {"r²SCAN+rVV10": 0.21}}, {"quantity": "reaction energy before anything leaves", "definition": "The energy of the path's end less that of the reactants apart.", "eV": {"r²SCAN+rVV10": -3.79, "HSE06-D3(BJ)": -3.64, "rev-vdW-DF2": -3.73, "RPBE": -4.95, "ωB97M-V on a cluster": null}, "agreement": "The slab's 3 methods with dispersion agree on the sign, and span 0.15 eV, or 4% of r²SCAN+rVV10's value. RPBE, without dispersion, has the same sign as r²SCAN+rVV10.", "zero_point_term_to_add_eV": {"r²SCAN+rVV10": 0.22}}, {"quantity": "desorption energy of what leaves", "definition": "The energy of the products apart less that of the path's end. It includes the surface's relaxation afterwards, and no barrier to it was searched for.", "eV": {"r²SCAN+rVV10": 0.31, "HSE06-D3(BJ)": 0.39, "rev-vdW-DF2": 0.29, "RPBE": -0.19, "ωB97M-V on a cluster": null}, "agreement": "The slab's 3 methods with dispersion agree on the sign, and span 0.10 eV, or 32% of r²SCAN+rVV10's value. RPBE, without dispersion, has the opposite sign to r²SCAN+rVV10.", "zero_point_term_to_add_eV": {"r²SCAN+rVV10": -0.01}}], "notes": ["Where two minima follow each other on the path, the saddle between them wasn't located. They can differ in conformation or in bonding.", "A separate search over sites and conformers found no product of this equation alone that lies more than 0.05 eV below this path's.", "No rate is given, since the barrier or the vibrations that were calculated don't support one.", "ωB97M-V on a cluster gave no energy for the path's end and the surface after the step. A closed shell or a doublet on the cluster can't stand for the slab's spin."], "states": {"about": "All of these are r²SCAN+rVV10's, unless a key names another method. An atom's number is its place in the cell, and a bonded neighbour is any atom within about 1.3 times the sum of the covalent radii, which at a saddle can be a mere contact. Energies count from the surface before the step, with any arriving gas far away. An imaginary wavenumber is from DFT's curvature along a direction that the optimiser's model gave, so its size is a lower limit. Stiff vibrations are the harmonic ones above 1300 cm⁻¹, of the atoms around the reacting bonds alone. Bader's charges are left out where their basins were doubtful, and on a slab with covalent bonds between like atoms, where their signs can mislead. Löwdin's are on another scale, and are too positive by the electrons that their orbitals miss, as their mean shows. Atoms' moments are Hirshfeld's. A slab's gap and edges are those of the whole thin slab at its k-points, surface states and underside included, so they aren't the material's own. Those points omit Γ, so they can overstate even the slab's gap, and serve only to compare states. Where a molecule has no bound empty level, its LUMO is a state of its box. The dipole is the whole cell's, and is positive where its positive end is on top.", "in_order": [{"state": "the surface before the step", "is": "a minimum", "lengths_Å": {"Si49–Si42": 2.48}, "bonded_neighbours_Å": {"Si42": "Si37 2.42, Si34 2.45, Si49 2.48, Ge50 2.43", "Si49": "Cl83 2.07, Cl73 2.08, Cl81 2.08, Cl82 2.72, Si42 2.48"}, "loewdin_charges_e": {"Si42": 0.05, "Si49": 0.87, "mean of all atoms": 0.04}, "gap_eV": {"r²SCAN+rVV10": 1.6, "HSE06-D3(BJ)": 2.03}, "band_edges_from_the_vacuum_eV": {"r²SCAN+rVV10": {"highest_filled": -6.46, "lowest_empty": -4.86}, "HSE06-D3(BJ)": {"highest_filled": -6.75, "lowest_empty": -4.72}}, "dipole_e_Å": -1.01}, {"state": "the arriving gas", "is": "an atom of H", "bonded_neighbours_Å": {"H85": "none"}, "loewdin_charges_e": {"H85": 0.0, "mean of all atoms": 0.0}, "moments_muB": {"molecule": 1.0, "H85": 1.0}}, {"state": "the path's start", "is": "a minimum", "energy_eV": -0.07, "lengths_Å": {"Si49–H85": 4.86, "Si49–Si42": 2.48}, "bonded_neighbours_Å": {"Si42": "Si37 2.42, Si34 2.45, Si49 2.48, Ge50 2.43", "Si49": "Cl83 2.07, Cl73 2.08, Cl81 2.08, Si42 2.48", "H85": "none"}, "loewdin_charges_e": {"Si42": 0.05, "Si49": 0.87, "H85": 0.0, "mean of all atoms": 0.04}, "moments_muB": {"cell": 1.0, "H85": 0.9}, "gap_eV": {"r²SCAN+rVV10": 1.6, "HSE06-D3(BJ)": 2.03}, "dipole_e_Å": -1.02}, {"state": "intermediate 1", "is": "a minimum", "energy_eV": -0.06, "lengths_Å": {"Si49–H85": 3.54, "Si49–Si42": 2.48}}, {"state": "the saddle", "is": "a saddle", "energy_eV": 0.26, "lengths_Å": {"Si49–H85": 1.95, "Si49–Si42": 2.49}, "angles_deg": {"Si42–Si49–H85": 131}, "imaginary_wavenumber_per_cm": 315, "bonded_neighbours_Å": {"Si42": "Ge50 2.43, Si37 2.43, Si34 2.46, Si49 2.49", "Si49": "Cl83 2.06, Cl73 2.11, Cl81 2.11, Si42 2.49", "H85": "none"}, "loewdin_charges_e": {"Si42": 0.05, "Si49": 0.84, "H85": 0.05, "mean of all atoms": 0.04}, "moments_muB": {"cell": 1.0, "H85": 0.54, "Cl81": 0.13, "Cl73": 0.12}, "gap_eV": {"r²SCAN+rVV10": 1.61, "HSE06-D3(BJ)": 2.03}, "dipole_e_Å": -0.88}, {"state": "intermediate 2", "is": "a minimum", "energy_eV": 0.03, "lengths_Å": {"Si49–H85": 1.66, "Si49–Si42": 2.45}}, {"state": "the path's end", "is": "a minimum", "energy_eV": -3.79, "lengths_Å": {"Si49–H85": 1.47, "Si49–Si42": 6.68}, "stiff_vibrations_per_cm": [2300], "bonded_neighbours_Å": {"Si42": "Si37 2.33, Si34 2.35, Ge50 2.38", "Si49": "H85 1.47, Cl81 2.03, Cl83 2.03, Cl73 2.03", "H85": "Si49 1.47"}, "loewdin_charges_e": {"Si42": 0.07, "Si49": 1.07, "H85": -0.08, "mean of all atoms": 0.04}, "moments_muB": {"cell": 1.0, "Si42": 0.52}, "gap_eV": {"r²SCAN+rVV10": 1.03, "HSE06-D3(BJ)": 1.35}, "dipole_e_Å": -0.81, "other_bonds_since_the_reactants": "Si49–Cl82 parted"}, {"state": "the surface after the step", "is": "a minimum", "bonded_neighbours_Å": {"Si42": "Si37 2.33, Si34 2.35, Ge50 2.38"}, "loewdin_charges_e": {"Si42": 0.07, "mean of all atoms": 0.04}, "moments_muB": {"cell": 1.0, "Si42": 0.52}, "gap_eV": {"r²SCAN+rVV10": 1.02, "HSE06-D3(BJ)": 1.34}, "band_edges_from_the_vacuum_eV": {"r²SCAN+rVV10": {"highest_filled": -6.05, "lowest_empty": -5.02}, "HSE06-D3(BJ)": {"highest_filled": -6.29, "lowest_empty": -4.94}}, "dipole_e_Å": -0.94}, {"state": "the leaving gas", "is": "a molecule of SiHCl₃", "lengths_Å": {"Si49–H85": 1.47}, "stiff_vibrations_per_cm": [2302], "bonded_neighbours_Å": {"Si49": "H85 1.47, Cl83 2.03, Cl73 2.03, Cl81 2.03", "H85": "Si49 1.47"}, "loewdin_charges_e": {"Si49": 1.09, "H85": -0.08, "mean of all atoms": 0.07}, "homo_lumo_gap_eV": {"r²SCAN+rVV10": 7.45, "HSE06-D3(BJ)": 8.21}}]}, "structures": {"about": "Positions in Å of the reacting groups and the atoms that hold them, with the vacuum along +z. The minima and saddles are r²SCAN+rVV10's. The slab is periodic in its plane, so two bonded atoms may be printed a cell apart.", "the path's start": "Si34 5.60 8.24 12.79; Si37 8.22 5.57 12.57; Si42 7.03 6.87 14.24; Si49 6.34 6.32 16.55; Ge50 9.05 7.88 15.13; Cl73 5.91 8.35 16.74; Cl81 8.16 5.86 17.43; Cl83 5.10 5.64 18.07; H85 2.35 5.20 19.09", "the saddle": "Si34 5.60 8.24 12.81; Si37 8.22 5.57 12.60; Si42 7.04 6.88 14.28; Si49 6.48 6.50 16.68; Ge50 9.09 7.88 15.11; Cl73 5.83 8.51 16.61; Cl81 8.29 5.67 17.37; Cl83 5.15 5.73 18.05; H85 7.05 7.43 18.30", "the path's end": "Si34 5.57 8.30 12.60; Si37 8.27 5.54 12.39; Si42 7.01 6.89 13.81; Si49 6.26 4.87 20.13; Ge50 8.80 7.73 15.13; Cl73 5.31 6.16 18.88; Cl81 8.27 5.10 19.95; Cl83 5.73 2.96 19.67; H85 5.86 5.16 21.51"}, "notes_on_the_results": {"doubts": ["The layer is crowded, with a Cl of the reacting atom 3.10 Å from another atom's, and the energies include that strain or its relief.", "Si49–Si42 parted between intermediate 2 and the path's end, where no saddle was located, so the saddles given are those of other parts of the step.", "By the path's end, Si49–Cl82 parted too. The equation doesn't show that, and the energies include it."]}, "run_times": ["search for the lowest product with the learned potential PET-MAD and D3(BJ), 3 runs (82 to 85 atoms): 148 to 223 s each on 16 vCPUs (AMD EPYC).", "r²SCAN+rVV10 relaxation, with the learned potential PET-MAD choosing the steps, 13 runs (80 to 85 atoms): 36 to 641 s each on 16 vCPUs (AMD EPYC, AMD EPYC 9755, Intel Xeon).", "r²SCAN+rVV10 single point, with a search for lower electronic states, 18 runs (80 to 85 atoms): 71 to 310 s each on 16 vCPUs (AMD EPYC, Intel Xeon, Intel Xeon 6975P-C).", "r²SCAN+rVV10 relaxation of a molecule in the DFT code, with the learned potential PET-MAD choosing the steps, 4 runs (1 to 5 atoms): 10 to 40 s each on 8 vCPUs (AMD EPYC, Intel Xeon).", "r²SCAN+rVV10 single point of a molecule in the DFT code, with a search for lower electronic states, 4 runs (1 to 5 atoms): 13 to 46 s each on 8 vCPUs (AMD EPYC, AMD EPYC 9755, Intel Xeon).", "relaxations with the learned potential PET-MAD and D3(BJ) (84 atoms): 131 s on 8 vCPUs (AMD EPYC).", "search for the step's paths with the learned potential PET-MAD and D3(BJ) (85 atoms): 2,048 s on 16 vCPUs (AMD EPYC).", "starts for a second search with the learned potential PET-MAD and D3(BJ) (85 atoms): 385 s on 8 vCPUs (AMD EPYC).", "searches for saddles and their ends with a learned potential, and not DFT (85 atoms): 303 s on one shared H100.", "single points on a second search's paths with the learned potential PET-MAD and D3(BJ) (85 atoms): 65 s on 4 vCPUs (Intel Xeon).", "r²SCAN+rVV10 search for saddles and their ends in the DFT code, with the learned potential PET-MAD choosing the steps (85 atoms): 19,628 s on 16 vCPUs (Intel Xeon).", "first guesses at the step's saddles with the learned potential PET-MAD and D3(BJ) (85 atoms): 248 s on 16 vCPUs (AMD EPYC).", "relaxations with a learned potential, and not DFT (80 atoms): 6 s on one shared H100.", "checks of the proposed structures with the learned potential PET-MAD and D3(BJ) (85 atoms): 56 s on 8 vCPUs (Intel Xeon).", "rev-vdW-DF2 single point of a molecule in the DFT code, with a search for lower electronic states, 2 runs (1 to 5 atoms): 11 to 23 s each on 8 vCPUs (AMD EPYC).", "RPBE single point of a molecule in the DFT code, with a search for lower electronic states, 2 runs (1 to 5 atoms): 8 to 14 s each on 8 vCPUs (AMD EPYC).", "HSE06-D3(BJ) single point of a molecule in the DFT code, with a search for lower electronic states, 2 runs (1 to 5 atoms): 8 to 27 s each on 8 vCPUs (AMD EPYC).", "rev-vdW-DF2 single point, with a search for lower electronic states (84 atoms): 69 s on 16 vCPUs (AMD EPYC).", "RPBE single point, with a search for lower electronic states (84 atoms): 49 s on 16 vCPUs (AMD EPYC).", "HSE06-D3(BJ) single point, with a search for lower electronic states (84 atoms): 20 s on one H200.", "rev-vdW-DF2 single points on 4 structures in the DFT code, with a search for lower electronic states (85 atoms): 865 s on 16 vCPUs (Intel Xeon).", "RPBE single points on 4 structures in the DFT code, with a search for lower electronic states (85 atoms): 290 s on 16 vCPUs (AMD EPYC).", "HSE06-D3(BJ) single points on 4 structures in the DFT code, with a search for lower electronic states (85 atoms): 6,456 s on 16 vCPUs (Intel Xeon).", "r²SCAN+rVV10 force constants by finite differences in the DFT code, 5 runs (80 to 85 atoms): 1,134 to 2,819 s each on 16 vCPUs (AMD EPYC, AMD EPYC 9R45, Intel Xeon).", "r²SCAN+rVV10 force constants by finite differences in the DFT code, 2 runs (1 to 5 atoms): 29 to 113 s each on 8 vCPUs (AMD EPYC).", "search for open lines to the bond with the learned potential PET-MAD and D3(BJ) (85 atoms): 315 s on 16 vCPUs (Intel Xeon).", "r²SCAN+rVV10 search for a direct attack in the DFT code, with the learned potential PET-MAD choosing the steps, 5 runs (85 atoms): 1,021 to 1,746 s each on 16 vCPUs (Intel Xeon).", "single points of a molecule or a capped cluster in HSE06-D3(BJ), ωB97M-V, r²SCAN+rVV10, in a triple-zeta basis, in the DFT code, 5 runs (1 to 25 atoms): 4 to 69 s each on 8 vCPUs (AMD EPYC)."]}